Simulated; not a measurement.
{"formula": "Na2NpCl6", "space_group": "P4_2/mnm", "property": "effective masses", "method": {"name": "r²SCAN+rVV10 without spin–orbit coupling or phonons, as the bare bands' conductivity masses, averaged over each edge's carriers at 300 K", "program": "The DFT code and BoltzTraP2 26.3.1"}, "notes": ["A carrier's mass is the harmonic mean over directions.", "The distance to the next band is the least at one k-point, among the states within 0.1 eV of the edge.", "A density-of-states mass is that of one band with both spins which would hold as many carriers.", "The moments are held in their order, which a real crystal may have lost at 300 K. Another order, even of nearly the same energy, can halve or double a heavy mass.", "Values are capped at 50 mₑ. A heavier mass is only rough, and the interpolation's noise can make it far too light.", "In reality an actinide's 5f bands are much changed by spin–orbit coupling and by correlation, which are left out, so the figures for any edge that is made of them are only a rough guide.", "Coordinates of k are in the reciprocal axes of the conventional cell.", "The remaining notes are on the crystal's structure and ground state.", "A partly filled 5f shell has several states in r²SCAN, and a calculation can end in one that is up to 0.1 eV per atom above the lowest, with another gap and another ranking of the magnetic orders.", "The ground state's moments on neptunium are the spins alone, without the orbital moments that spin–orbit coupling brings. The real moments on neptunium, and their order, may be quite different, or they may vanish.", "r²SCAN puts the filled 5f levels of neptunium too high and the empty ones too low, so the real gap may be much wider than r²SCAN's, as it was by 1.5 to 2 eV in our tests of three dioxides.", "With spin–orbit coupling a gap in r²SCAN+rVV10 is usually too narrow, so it needn't be nearer the real one than the gap without.", "r²SCAN+rVV10 can choose the wrong magnetic order, or give one to a crystal that really has none."], "caution": "Some of these results are doubtful; see the notes after them.", "structure": {"cell": {"a": 6.38, "c": 12.178}, "sites": [["Na", "4e", 0, 0, 0.3341], ["Np", "2a", 0, 0, 0], ["Cl", "4f", 0.2895, 0.2895, 0], ["Cl", "8j", 0.3041, 0.3041, 0.3421]], "relaxed_in": "r²SCAN+rVV10", "starting_structure": "a calculated one from the Alexandria database"}, "values": {"electron_mass_mₑ": 29, "electron_masses_by_direction_mₑ": {"in the ab plane": 23, "along c": "over 50"}, "electron_density_of_states_mass_mₑ": 21, "effective_density_of_conduction_states_at_300_K_per_cm3": 2.5e+21, "conduction_bottom_at": "Γ", "distance_to_the_next_conduction_band_of_its_spin_eV": 0.0, "distance_to_the_conduction_bottom_of_the_other_spin_eV": 0.5, "hole_mass_mₑ": 18, "hole_masses_by_direction_mₑ": {"in the ab plane": 22, "along c": 13}, "hole_density_of_states_mass_mₑ": 15, "effective_density_of_valence_states_at_300_K_per_cm3": 1.5e+21, "valence_top_at": "Γ", "distance_to_the_next_valence_band_of_its_spin_eV": 0.0, "distance_to_the_valence_top_of_the_other_spin_eV": 0.83}, "ground_state": {"method": "r²SCAN+rVV10", "program": "dft", "energy_above_hull_meV_per_atom": 0, "magnetic_order": "ferromagnetic", "kind_of_order_is_decided_in_this_method": false}, "notes_on_the_results": {"notes": ["Electrons, whose edge lies at Γ: 22.9 mₑ in the ab plane and 56 along c, with a harmonic mean of 28.6. Their density-of-states mass, that of one band with both spins which would hold as many carriers as all their valleys do, is 21.3 mₑ. At the edge's own wavevector, the next band of its spin lies 0.08 eV higher. Among the states within 0.1 eV of the edge, that vertical distance falls to zero. The other spin's edge lies about 0.50 eV higher.", "HSE06 puts the conduction bottom at R, so the electrons' masses may differ from these.", "HSE06 puts the valence top near k = (0.43, 0.43, 0.5), so the holes' masses may differ from these.", "The gap of these bands, 1.80 eV, is well under HSE06's, 3.61, so their edges may be other states than the real ones, or have other shapes.", "The remaining notes are on the crystal's structure and ground state.", "The magnetic order is undecided, since the lowest states are too close to rank with confidence."], "on_the_method": {"known_error": "We have no test on magnets or on bands as narrow as its electrons' and holes', whose masses depend strongly on the functional, and whose real carriers often hop as small polarons."}}, "run_times": {"this_property": ["r²SCAN+rVV10 single point with band energies, 5 runs (18 atoms, 72 k-points, spin-polarised): from 34 s (bands at 18 k-points) to 85 s (bands at 111 k-points) on 16 vCPUs, summing to 5.4 min.", "BoltzTraP2, band interpolation and Boltzmann transport (18 atoms, 14 bands, 209 irreducible k-points): 3 s on 4 vCPUs (AMD EPYC).", "Together these used 86 vCPU-minutes."]}}